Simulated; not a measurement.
{"formula": "Ti6C4As", "space_group": "Cmcm", "property": "relaxed structure and formation energy", "method": {"name": "r²SCAN", "program": "dft", "known_error": "On alloys and other crystals with few anions or none in our tests, it missed measured formation enthalpies by 0.05 eV per atom and volumes by 1.5% on average. Its competing phases and elements may have used any of our builds. Put on one zero, their energies agreed within 0.13 meV per atom in nine of ten, but about one magnetic run in fifty ended in another state."}, "notes": ["A learned potential took the relaxation's first steps, and DFT finished it. No distortion of lower symmetry was looked for, except any that an order of spins or orbitals brings, so the crystal may be unstable against one.", "The hull is built from a list of measured and predicted phases of these elements, in the same method. Most of those were relaxed by a learned potential and then loosely by DFT, which in a few left the potential's cell as it was.", "In our tests the cohesive energies of 22 transition metals missed by 0.4 eV per atom on average, and a compound carries its elements' errors in proportion.", "The states at the Fermi level are averaged over about 0.1 eV.", "A label such as Ti1 counts that element's sites, in the structure's order.", "Our list of phases has no other structure of this formula, so none was compared."], "structure": {"cell": {"a": 3.165, "b": 10.261, "c": 16.1}, "sites": [["Ti", "4a", 0, 0, 0], ["Ti", "4c", 0, 0.1478, 0.25], ["Ti", "8f", 0, 0.2744, 0.5771], ["Ti", "8f", 0, 0.4641, 0.1497], ["C", "8f", 0, 0.0913, 0.123], ["C", "8f", 0, 0.3612, 0.0404], ["As", "4c", 0, 0.8377, 0.25]], "relaxed_in": "r²SCAN", "before_relaxation": {"source": "a calculated one from the Alexandria database", "space_group": "Cmcm", "cell": {"a": 3.173, "b": 10.275, "c": 16.184}, "sites": [["Ti", "4a", 0, 0, 0], ["Ti", "4c", 0, 0.1473, 0.25], ["Ti", "8f", 0, 0.2739, 0.5771], ["Ti", "8f", 0, 0.4646, 0.1495], ["C", "8f", 0, 0.0922, 0.1227], ["C", "8f", 0, 0.3616, 0.0404], ["As", "4c", 0, 0.8385, 0.25]]}}, "values": {"formation_energy_eV_per_atom": -1.027, "energy_above_hull_meV_per_atom": 0, "cohesive_energy_eV_per_atom": 6.61, "band_gap_eV": 0.0, "states_at_fermi_level_per_eV_per_atom": 0.22, "unenhanced_sommerfeld_coefficient_mJ_per_K2_per_mol_of_atoms": 0.51, "density_g_per_cm3": 5.21, "volume_Å3_per_atom": 11.88, "magnetic_order": "none", "dimensions_of_bonding": 3, "is_polar": false, "nearest_neighbours_Å": {"Ti–C": 2.05, "Ti–As": 2.51}, "neighbours": {"Ti1": "6 C (2 at 2.19 and 4 at 2.23 Å) and 12 Ti at 2.91 to 3.17 Å [TiC₆ octahedron]", "Ti2": "2 C at 2.13 Å (148° apart), 2 As at 2.51 Å and 10 Ti (4 at 2.94, 2 at 3.17 and 4 at 3.30 Å) [1 more As at 3.18 Å]", "Ti3": "5 C (1 at 2.09, 2 at 2.19 and 2 at 2.22 Å), 12 Ti at 2.93 to 3.30 Å and 1 As at 3.01 Å [TiC₅As octahedron, uneven bonds, angles 86 to 93°]", "Ti4": "3 C (1 at 2.05 and 2 at 2.10 Å), 2 As at 2.61 Å and 10 Ti at 2.91 to 3.23 Å", "C1 and C2": "6 Ti at 2.05 to 2.23 Å", "As": "8 Ti (2 at 2.51, 4 at 2.61 and 2 at 3.01 Å)"}, "lowest_mixture_of_other_formulas": [{"formula": "TiC", "space_group": "Fm-3m", "share_of_atoms": 0.545, "formation_energy_eV_per_atom": -0.98, "structure_is_from": "the Materials Project"}, {"formula": "Ti3CAs", "space_group": "Cmcm", "share_of_atoms": 0.455, "formation_energy_eV_per_atom": -1.031, "structure_is_from": "Alexandria"}], "energy_above_that_mixture_meV_per_atom": -24}, "notes_on_the_results": {"notes": ["Through its 2 to 6 C and 0 to 2 As, each Ti shares edges with 6 to 12 Ti, and corners with 6 to 12 Ti (Ti–C/As–Ti 78 to 179°).", "The formation energy is relative to ω-Ti (lower in r²SCAN than its usual form), graphite and black As (not its usual form).", "The relaxed crystal is itself among the listed phases, one from Alexandria.", "No lower state came from starting with parallel spins."]}, "run_times": {"relaxation_and_ground_state": ["The learned potential PET-MAD, first guess at the structure, which DFT may not use (22 atoms): 22 s on 4 vCPUs (AMD EPYC).", "r²SCAN single point, 5 runs (22 atoms): from 20 s (40 k-points, spin-polarised) to 43 s (441 k-points) on 4 vCPUs, summing to 2.7 min.", "r²SCAN relaxation (22 atoms, 160 k-points, 5 steps): 36 s on 4 vCPUs (Intel Xeon 6975P-C).", "r²SCAN single point with band energies (22 atoms, 216 k-points, bands at 170 k-points): 42 s on 16 vCPUs (AMD EPYC).", "Together these used 26 vCPU-minutes."]}}